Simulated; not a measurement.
{"formula": "CaLaAgAl", "space_group": "F-43m", "property": "relaxed structure and formation energy", "method": {"name": "r²SCAN", "program": "dft", "known_error": "On alloys and other crystals with few anions or none in our tests, it missed measured formation enthalpies by 0.05 eV per atom and volumes by 1.5% on average. Its competing phases and elements may have used any of our builds. Put on one zero, their energies agreed within 0.13 meV per atom in nine of ten, but about one magnetic run in fifty ended in another state."}, "notes": ["A learned potential took the relaxation's first steps, and DFT finished it. No distortion of lower symmetry was looked for, except any that an order of spins or orbitals brings, so the crystal may be unstable against one.", "The hull is built from a list of measured and predicted phases of these elements, in the same method. Most of those were relaxed by a learned potential and then loosely by DFT, which in a few left the potential's cell as it was.", "In our tests the cohesive energies of 22 transition metals missed by 0.4 eV per atom on average, and a compound carries its elements' errors in proportion.", "The states at the Fermi level are averaged over about 0.1 eV.", "The formation energy is relative to fcc Ca, double hcp La, fcc Ag and fcc Al.", "Our list of phases has no other structure of this formula, so none was compared."], "values": {"formation_energy_eV_per_atom": -0.313, "energy_above_hull_meV_per_atom": 73, "cohesive_energy_eV_per_atom": 3.43, "band_gap_eV": 0.0, "states_at_fermi_level_per_eV_per_atom": 0.71, "unenhanced_sommerfeld_coefficient_mJ_per_K2_per_mol_of_atoms": 1.68, "density_g_per_cm3": 4.85, "volume_Å3_per_atom": 26.89, "magnetic_order": "none", "dimensions_of_bonding": 3, "is_polar": false, "nearest_neighbours_Å": {"Ca–Ag": 3.27, "Ca–Al": 3.27, "La–Ag": 3.27}, "neighbours": {"Ca": "4 Ag at 3.27 Å, 4 Al at 3.27 Å and 6 La at 3.77 Å", "La": "4 Ag at 3.27 Å, 4 Al at 3.27 Å and 6 Ca at 3.77 Å", "Ag": "4 Ca at 3.27 Å and 4 La at 3.27 Å", "Al": "4 Ca at 3.27 Å and 4 La at 3.27 Å"}, "shortest_distances_of_other_pairs_Å": {"Ag–Al": 3.77}, "lowest_mixture_of_other_formulas": [{"formula": "CaAg", "space_group": "Cmcm", "share_of_atoms": 0.5, "formation_energy_eV_per_atom": -0.306, "structure_is_from": "the Materials Project"}, {"formula": "LaAl", "space_group": "Cmcm", "share_of_atoms": 0.5, "formation_energy_eV_per_atom": -0.466, "structure_is_from": "the Materials Project"}], "energy_above_that_mixture_meV_per_atom": 73}, "structure": {"cell": {"a": 7.549}, "sites": [["Ca", "4a", 0, 0, 0], ["La", "4b", 0.5, 0.5, 0.5], ["Ag", "4c", 0.25, 0.25, 0.25], ["Al", "4d", 0.75, 0.75, 0.75]], "relaxed_in": "r²SCAN", "before_relaxation": {"source": "a calculated one from the Alexandria database", "space_group": "F-43m", "cell": {"a": 7.555}, "sites": [["Ca", "4a", 0, 0, 0], ["La", "4b", 0.5, 0.5, 0.5], ["Ag", "4c", 0.25, 0.25, 0.25], ["Al", "4d", 0.75, 0.75, 0.75]]}}, "notes_on_the_results": {"notes": ["No lower state came from starting with parallel or opposed spins."]}, "run_times": {"relaxation_and_ground_state": ["The learned potential PET-MAD, first guess at the structure, which DFT may not use (4 atoms): 8 s on 4 vCPUs (AMD EPYC).", "r²SCAN single point, 9 runs: from 6 s (4 atoms, 7×7×7 k-mesh, light settings) to 29 s (8 atoms, 216 k-points, spin-polarised, light settings) on 4 vCPUs (AMD EPYC), summing to 1.8 min.", "r²SCAN relaxation, 2 runs (4 atoms, 4 steps): 9 s (7×7×7 k-mesh) and 19 s (2,000 k-points) on 4 vCPUs (AMD EPYC).", "r²SCAN single point with band energies (4 atoms, 432 k-points, bands at 72 k-points): 9 s on 4 vCPUs (AMD EPYC).", "Together these used 10 vCPU-minutes."]}}